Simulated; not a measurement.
{"formula": "NiAu5Zn6", "space_group": "Immm", "property": "Bader charges", "method": {"name": "r²SCAN, with Bader's analysis of the density", "program": "our DFT code", "known_error": "In our tests on over 100 crystals, our DFT code's and VASP's mean charges of an element differed by 0.01 e in the median, and by about 0.3 e at most, in perchlorates, where our DFT code's match a calculation with all the electrons."}, "notes": ["Sites are numbered by element in the order of the structure's list, and are given only where an element's atoms differ by 0.05 e or more.", "A Bader charge is not an oxidation state: in a salt it's usually smaller, and in an alloy it also counts how the atoms share the space.", "Our own script averages the atoms' charges, and gives any maximum of the density on a bond between two like atoms of a non-metal or metalloid to those atoms.", "Electrons between the atoms, as in an electride, count as an atom's unless the density has a maximum there.", "The values leave out spin–orbit coupling."], "values": {"mean_charges_e": {"Ni": -0.2, "Au": -0.62, "Zn": 0.55}, "charges_of_unlike_sites_e": {"Au1": -0.69, "Au2": -0.56, "Au3": -0.65}, "mean_basin_volumes_Å3": {"Ni": 13.3, "Au": 19.6, "Zn": 11.3}}, "structure": {"cell": {"a": 4.392, "b": 6.177, "c": 13.242}, "sites": [["Ni", "2a", 0, 0, 0], ["Au", "2d", 0.5, 0, 0.5], ["Au", "4i", 0, 0, 0.3316], ["Au", "4j", 0.5, 0, 0.1724], ["Zn", "4h", 0, 0.2717, 0.5], ["Zn", "8l", 0, 0.2384, 0.1565]], "relaxed_in": "r²SCAN", "starting_structure": "a calculated one from the Alexandria database"}, "ground_state": {"method": "r²SCAN", "program": "our DFT code", "energy_above_hull_meV_per_atom": 32, "magnetic_order": "none"}, "notes_on_the_results": {"notes": ["The remaining notes are on the crystal's structure and ground state.", "The crystal's relaxation began in space group C2/m with 12 atoms in the primitive cell, and ended within 0.03 Å of the higher symmetry of space group Immm."]}, "run_times": {"this_property": ["Our DFT code, r²SCAN single point with Bader charges (12 atoms, 480 k-points): 29 s on 16 vCPUs (Intel Xeon)."]}}